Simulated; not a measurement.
{"formula": "Ba4RhIn", "space_group": "C2/c", "property": "orbital make-up of the electronic states", "method": {"name": "r²SCAN, with Löwdin's projections of the states", "program": "our DFT code", "known_error": "In our tests on 61 crystals, our DFT code and VASP agreed within 0.05 eV on a centre and 1 point on a share nine times in ten, but another choice of orbitals often changes a share by 10 to 60% of itself, and typically moves a centre by 0.1 eV, or by 0.3 for an early metal's d and 0.7 for a metal's p."}, "notes": ["Our DFT code projects the states on free atoms' orbitals, made orthogonal by Löwdin's method, and our own script averages over energy, so counts and shares are approximate.", "A shell's centre is the mean energy of the middle 80% of its filled states, over all its element's atoms, and its marks are the means around their 10% and 90% points. Its count includes its share of the bonds, so a formally empty shell has one too.", "Energies are from the Fermi level, and states are counted down to −12 eV, or −17 for Ba 5p, In 5s and In 5p. A shell may have gaps between its marks, so its centre is a mean and needn't be a level. Weight in a distant band can pull a mark far out, and the centre too.", "Densities of states are of both spins, and are converged to about 5%, except beside narrow peaks and in dips. Those at the Fermi level are averaged over about 0.1 eV, so beside a steep edge they take in its tail.", "The rest of the states lies in shells that aren't named, such as most elements' outer s, or in no orbital, as between the atoms. Most metals' empty p shells aren't projected on, so their neighbours' counts and shares take in part of that weight.", "The empty d shell of Ba is projected on for the shares, and not for the counts.", "The d shell of Ba is wide enough to take in part of the neighbours' states, so its weight at the Fermi level can be too high.", "These states are calculated without spin–orbit coupling, which would split Ba 5p and In 5p."], "caution": "The crystal's structure or ground state is in some doubt; see the notes after the results.", "structure": {"cell": {"a": 9.969, "b": 14.764, "c": 6.892, "beta": 108.68}, "sites": [["Ba", "8f", 0.1092, 0.1592, 0.0476], ["Ba", "8f", 0.2066, 0.423, 0.3763], ["Rh", "4e", 0, 0, 0.25], ["In", "4e", 0, 0.6319, 0.25]], "relaxed_in": "r²SCAN", "starting_structure": "a calculated one from the Alexandria database"}, "values": {"filled_shells": {"Ba 5p": {"electrons_per_atom": 6.0, "centre_eV": -14.29, "lower_mark_eV": -14.7, "upper_mark_eV": -13.9}, "Rh 4d": {"electrons_per_atom": 9.0, "centre_eV": -1.92, "lower_mark_eV": -2.2, "upper_mark_eV": -1.4}, "In 5s": {"electrons_per_atom": 1.7, "centre_eV": -4.92, "lower_mark_eV": -5.2, "upper_mark_eV": -3.9}, "In 5p": {"electrons_per_atom": 3.4, "centre_eV": -0.78, "lower_mark_eV": -2.9, "upper_mark_eV": -0.3}}, "states_at_the_fermi_level_per_eV_per_atom": 0.5, "mean_states_per_eV_per_atom_in_ranges_from_the_fermi_level": {"−1.5 to 0 eV": 0.82, "−0.3 to 0 eV": 0.49, "0 to 0.3 eV": 0.66, "0 to 1.5 eV": 1.06}, "shares_at_the_fermi_level_percent": {"Ba 5d": 62, "In 5p": 15, "Rh 4d": 8, "In 5s": 1, "the rest": 15}, "states_at_the_fermi_level_per_eV_per_atom_of_its_element": {"Ba 5d": 0.46, "Rh 4d": 0.23, "In 5s": 0.018, "In 5p": 0.46}}, "ground_state": {"method": "r²SCAN", "program": "our DFT code", "energy_above_hull_meV_per_atom": 25, "magnetic_order": "ferromagnetic", "kind_of_order_is_decided_in_this_method": false}, "notes_on_the_results": {"notes": ["Within 1.5 eV of the Fermi level the density of states, per eV and atom and averaged over about 0.1 eV, is highest (1.52) at the upper end of that range. Within 1.5 eV of the Fermi level it is lowest (0.42) at −0.10 eV.", "The remaining notes are on the crystal's structure and ground state.", "The magnetic order is undecided, since no order with opposed spins was tried. DFT often gives a metal weak moments that the real one lacks, so this one's may not be real."]}, "run_times": {"this_property": ["Our DFT code, r²SCAN single point with density of states, 4 runs (12 atoms, 150 k-points, 810-point k-mesh for the density of states, spin-polarised): 3.6 to 4.1 min each on 16 vCPUs, summing to 15 min.", "Of these, the runs added for the analysis of the shells (methods run: r²SCAN) used 2.1 vCPU-hours.", "Of these, the runs added for the analysis of the Fermi level (methods run: r²SCAN) used 2.0 vCPU-hours.", "A calculation may also rest on runs that weren't added for it."]}}